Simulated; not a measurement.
{"property": "capture of carriers at a defect's level", "host": "wurtzite AlN", "formula": "AlN", "space_group": "P6_3mc", "defect": "Be on a site of Al next to Mg on a site of Al", "symbol": "Be_Al–Mg_Al", "level": "(+1/0)", "series": ["Capture at the levels of Be_Al–Mg_Al in wurtzite AlN", "Capture at the (+1/0) level of Be_Al in wurtzite AlN, alone and with a neighbouring defect", "Capture at the (+1/0) level of Mg_Al in wurtzite AlN, alone and with a neighbouring defect"], "method": "Every value is calculated by DFT, and not measured, in our plane-wave PAW DFT code. Each is under its method's name: the screened hybrid HSE06; DD-r²SCAN, which is r²SCAN with a share of 1/ε∞ = 0.236 of unscreened exact exchange; the middle-range hybrid HISS; or plain r²SCAN, whose gap is too narrow. The cell has 160 sites, on r²SCAN's lattice, with one mean-value k-point and smooth cutoffs centred on 480 eV (HSE06 and HISS) and 510 eV (DD-r²SCAN and r²SCAN). Each charge's start came from a search of many sites, shapes and spins in r²SCAN and HSE06, on an earlier build. HSE06 relaxed those starts. To find two states that a downhill path joins, one charge's structure is then given the other charge and relaxed. Each method relaxed both states at those spins, and followed each along the line through the minima, with closed shells kept unpolarised. Lower electronic states were searched for at both minima's structures, and not at the other points. The points take a looser SCF tolerance than the default, which moved a test's energy by under 0.2 meV. Where the carrier leaves its orbital on the defect, the difference of the two curves is extended as a straight line. Levels have Kumagai and Oba's correction (Phys. Rev. B 89, 195205), and count from that method's own band edges. The ions beyond the cell are added, as a second vibration that a point charge displaces, to the relaxation energies, Huang–Rhys factors, light, barriers and cross-sections. Cross-sections follow Alkauskas, Yan and Van de Walle (Phys. Rev. B 90, 075202), on each method's anharmonic curves. All take HSE06's electron–phonon coupling with the bands within 26 meV of the edge, uncorrected for the cell's charge, and a point charge's Sommerfeld factor at HSE06's harmonic mean mass. That analysis is by our own code. There is no spin–orbit coupling, dispersion term, vibrational entropy or narrowing of the gap by vibrations.", "lab_check": {"result": "This kind missed most of the marks that were set before it was compared with measurements. Only its levels passed. The figures are HSE06's, mostly for Si, Ge and GaN, and no gate oxide or silicon nitride was checked.", "levels": "Passed in HSE06 and DD-r²SCAN, and missed in the other two. 55 of 57 were found, and missed by 0.13 eV on average (10% of the gap), and by up to 0.67. DD-r²SCAN's missed by 0.13, HISS's by 0.18 and r²SCAN's by 0.28. Differences within a host missed by 0.14 eV, which is 90% of their mean size, though those over 0.2 eV had the right sign in 93% of pairs. The only three in oxides (Ga₂O₃ and ZnO) were all about 0.4 eV too shallow (34 to 71% of their depth). HSE06's gaps of GaN and AlN are 8% too narrow, and the other hybrids' 5 to 16% too wide. Oxides' gaps may be further off.", "relaxation_energies": "Missed. 20 were too large by 0.17 eV on average (53% of the measured mean), as an offset and not a factor, and the other hybrids' were larger still. In GaN about 0.07 eV of that comes from how the measured ones are defined. Changes within a host were good to 28%, and those over 0.1 eV had the right sign in 96% of pairs. Ten phonon energies were 37% too low, largely as they leave out the ions beyond the cell.", "light": "Missed. All 16 energies were too low, by 0.45 eV on average (17%; DD-r²SCAN's missed by 12% and HISS's by 11%) and by up to 1.3 in ZnO, though changes over 0.2 eV within a host all had the right sign. Ten widths in GaN were within 11% on average, but their order was unreliable.", "cross_sections": "Missed badly. 30 of 44 got a value. The 16 that release under three times their relaxation energy were off by a median factor of 10, and by up to 10⁵. The other 14 were off by a median factor of about 6,000, and by up to 10¹⁰ or more, nearly all too low, as were all 7 at attractive centres.", "barriers": "Missed. The cross-sections' own had a value for only 11, which missed by 0.02 eV on average, or as much as their size. Of the 16 classical barriers on the curves, 8 were under 0.1 eV, and the rest were 0.12 to 2.3 eV. So a high barrier or a small cross-section here doesn't show that the real capture is slow."}, "known_error": "A random sample, of 69 levels of 25 defects, was repeated in HSE06 in a cell about twice as large, at one k-point. In gaps over 2 eV the levels moved by 0.3% of the gap on average, the relaxation energies by 1.5% of their mean and the barriers by 5% of theirs. In narrower gaps those were 1.3%, 7% and 27%, the last mostly in a few cases. Cross-sections typically moved under twofold, but at worst by over 10⁵ (in Ge). By the later, fuller set of those repeats, about one in nine distances between the minima, and one in seven Huang–Rhys factors, moved by 10% or more. Searching 26 crossings in all coordinates changed their barriers by about 20% of their mean, and lowered 5 by over 0.1 eV. In a small cell, VASP's HSE06 repeated 172 sums of the two relaxation energies to 0.3% of their mean in the wider gaps, and to 0.5% in the narrower. In one more it ended in another electronic state, and was 55% higher. A barrier that rests on an extended curve is rough. Searching 61 defects again, with three times the random moves, found a lower state at 7 of their 183 stable charges (4%).", "definitions": "Q is the mass-weighted distance along the straight line from the higher charge's minimum (x = 0) to the lower's (x = 1). A charge's relaxation energy is its energy at the other's structure above its own minimum. Its phonon energy is from the cell's curvature along Q about that minimum, and its Huang–Rhys factor counts the phonons in its relaxation. A barrier on the curves is the least classical energy at which the two states meet, with the carrier at its band's edge. Tunnelling or a crossing off the line can make a real activation energy far lower, and a repulsive centre's field adds to it. Marcus's is (released − λ)²/4λ, for the mean relaxation energy λ, where the two are within twofold. A capture is inverted if it releases more than the final charge's relaxation energy. Light's energies are vertical ones, between the level and that band's edge. They're given where they lie in the gap and both charges keep the carrier on the defect, and don't show that it glows. A width is at half height, for a Gaussian. It takes one vibration along the line for all those in the cell, and so is narrower than they would give wherever soft and stiff ones both take part. A cross-section is for direct capture by many phonons alone, into one final structure, and is the coefficient over √(3kT/m), with the density-of-states mass. It leaves out capture through excited or hydrogen-like states, other vibrations, Auger capture and light, so a real one can be far larger. The carrier is taken to be in its band, though many oxides trap holes by themselves. A host's atom between the sites, with an empty site beside it, has sometimes just swung aside by about 1 Å, with its bonds whole. A small v is a vacancy.", "notes_with_values_in_HSE06_unless_they_name_another_method": ["Some of these results are doubtful; see the notes after them."], "band_gap_eV": {"HSE06": 5.59, "DD-r²SCAN": 6.65, "HISS": 6.62, "r²SCAN": 4.91}, "level_above_valence_band_eV": {"HSE06": 0.05, "DD-r²SCAN": 0.52, "HISS": 0.4, "r²SCAN": -0.22}, "distance_between_the_minima_u½Å": {"HSE06": 1.09, "DD-r²SCAN": 1.2, "HISS": 1.27, "r²SCAN": 0.55}, "longest_move_of_an_atom_Å": {"HSE06": 0.1, "DD-r²SCAN": 0.11, "HISS": 0.12, "r²SCAN": 0.05}, "part_of_each_relaxation_energy_from_ions_beyond_the_cell_eV": 0.2, "states": [{"charge": 1, "net_spin_μB": 3, "structure_in_HSE06": "One Be lies 0.43 Å from a 4-fold site of Al, with 3 N at 1.68 to 1.70 Å. One Mg lies on a 4-fold site of Al, with 4 N at 1.98 to 2.14 Å. Those two atoms are 3.21 Å apart.", "relaxation_is_a_rough_one_from_an_extended_curve_in": "HSE06, DD-r²SCAN and r²SCAN", "relaxation_energy_eV": {"HSE06": 0.51, "DD-r²SCAN": 0.68, "HISS": 0.79, "r²SCAN": 0.27}, "phonon_energy_meV": {"HSE06": 51, "DD-r²SCAN": 55, "HISS": 57, "r²SCAN": 42}, "Huang_Rhys_factor": {"HSE06": 7.8, "DD-r²SCAN": 11.0, "HISS": 12.0, "r²SCAN": 3.5}}, {"charge": 0, "net_spin_μB": 2, "structure_in_HSE06": "One Be lies 0.43 Å from a 4-fold site of Al, with 3 N at 1.68 to 1.70 Å. One Mg lies on a 4-fold site of Al, with 4 N at 1.99 to 2.21 Å. Those two atoms are 3.25 Å apart.", "relaxation_energy_eV": {"HSE06": 0.68, "DD-r²SCAN": 0.84, "HISS": 0.95, "r²SCAN": 0.32}, "phonon_energy_meV": {"HSE06": 62, "DD-r²SCAN": 64, "HISS": 65, "r²SCAN": 59}, "Huang_Rhys_factor": {"HSE06": 9.5, "DD-r²SCAN": 12.0, "HISS": 13.0, "r²SCAN": 3.7}}], "electron_capture": {"reaction": "Be_Al–Mg_Al(+1) + e⁻ → Be_Al–Mg_Al(0)", "centre": "attractive", "energy_released_eV": {"HSE06": 5.54, "DD-r²SCAN": 6.13, "HISS": 6.22, "r²SCAN": 5.13}, "barrier_rests_on_an_extended_curve_in": "HSE06, DD-r²SCAN, HISS and r²SCAN", "barrier_on_the_curves_eV": {"HSE06": "over 2.5", "DD-r²SCAN": "over 2.5", "HISS": "over 2.5", "r²SCAN": "over 2.5"}, "Marcus's_barrier_eV": {"HSE06": "over 2.5", "DD-r²SCAN": "over 2.5", "HISS": "over 2.5", "r²SCAN": "over 2.5"}, "emitted_light_eV": {"HSE06": 4.86, "DD-r²SCAN": 5.29, "HISS": 5.27, "r²SCAN": 4.81}, "its_width_at_0_K_eV": {"HSE06": 0.5, "DD-r²SCAN": 0.57, "HISS": 0.61, "r²SCAN": 0.41}, "doubts_on_the_cross_section": "In HSE06 the capture releases over three times its relaxation energy, where one vibration gives far too little, and other routes usually take over. The coupling along the line is very weak, as it is where symmetry forbids it, so other vibrations, or a band just past the edge, may carry the capture. An attractive centre often captures much faster through its hydrogen-like states.", "direct_multiphonon_cross_section_at_300_K_cm²": {"HSE06": "under 1e-24", "DD-r²SCAN": "under 1e-24", "HISS": "under 1e-24", "r²SCAN": "under 1e-24"}, "in_HSE06": {"coupling_eV_per_u½Å": 0.001, "coupling_taken_at": "Be_Al–Mg_Al(+1)", "Sommerfeld_factor_at_300_K": 11.0}}, "hole_capture": {"reaction": "Be_Al–Mg_Al(0) + h⁺ → Be_Al–Mg_Al(+1)", "centre": "neutral", "energy_released_eV": {"HSE06": 0.05, "DD-r²SCAN": 0.52, "HISS": 0.4, "r²SCAN": -0.22}, "barrier_rests_on_an_extended_curve_in": "DD-r²SCAN", "barrier_on_the_curves_eV": {"DD-r²SCAN": 0.01, "HISS": 0.06}, "Marcus's_barrier_eV": {"HSE06": 0.12, "DD-r²SCAN": 0.02, "HISS": 0.06, "r²SCAN": 0.22}, "absorbed_light_that_frees_the_carrier_eV": {"HSE06": 0.73, "DD-r²SCAN": 1.36, "HISS": 1.35, "r²SCAN": 0.1}, "direct_multiphonon_cross_section_at_300_K_cm²": {"HSE06": 1.9e-16, "DD-r²SCAN": 1.1e-14, "HISS": 2.6e-15}, "its_range_among_the_hybrids_in_decades": 1.8, "in_HSE06": {"coupling_eV_per_u½Å": 0.059, "coupling_taken_at": "Be_Al–Mg_Al(+1)", "Sommerfeld_factor_at_300_K": 1.0, "coefficient_at_300_K_cm³_per_s": 1.8e-09, "cross_section_cm²": {"150 K": 1.2e-16, "450 K": 3.3e-16}, "its_activation_energy_near_300_K_eV": 0.03}}, "agreement_between_methods": {"the_level_lies": {"in the gap's lower half": "HSE06, DD-r²SCAN and HISS", "outside the gap": "r²SCAN"}, "the_lower_barrier_on_the_curves_is": {"the hole's": "HSE06, DD-r²SCAN, HISS and r²SCAN"}, "the_electron's_capture_is": {"inverted": "HSE06, DD-r²SCAN, HISS and r²SCAN"}, "the_hole's_capture_is": {"not inverted": "HSE06, DD-r²SCAN, HISS and r²SCAN"}, "range_of_λ_among_the_hybrids_as_percent_of_its_mean": 37}, "atoms_in_HSE06": {"orbital_that_takes_the_carrier": "By Löwdin's projections at x = 0.5 and one k-point, which can make like atoms differ, it has 45% on N6 (mostly p), 9% on N5 (mostly p), 7% on N8 (mostly p) and 7% on N4 (mostly p), and 6% on the half of the atoms that is furthest from the defect.", "bonds_and_near_distances_that_change_most_Å_from_+1_to_0": ["N6–Mg1 2.130 → 1.988", "Al2–N6 1.930 → 1.854", "N3–Mg1 2.141 → 2.211", "N6–Al1 1.906 → 1.842", "Al3–N6 1.911 → 1.854", "Al1–N7 1.877 → 1.910"], "columns": "atom | place at x = 0, in Å from the defect's middle | move to x = 1, in Å | moments at x = 0 and 1, in μB | Bader charges likewise", "nearest_atoms": ["Be1 | -0.83 1.36 -0.19 | 0.00 -0.01 -0.01 | 0.04 0.04 | 1.72 1.71", "Mg1 | 0.83 -1.36 0.19 | -0.03 -0.07 0.03 | 0.09 0.04 | 1.68 1.68", "N1 | -0.75 3.03 -0.38 | 0.00 0.00 0.00 | 0.08 0.07 | -2.43 -2.44", "N2 | -2.23 0.45 -0.36 | 0.00 -0.01 0.00 | 0.03 0.03 | -2.47 -2.47", "N3 | 0.71 0.69 -0.43 | 0.00 0.00 0.00 | 0.63 0.65 | -1.88 -1.86", "N4 | 2.45 -2.34 -0.41 | 0.02 0.01 0.01 | 0.06 0.01 | -2.42 -2.46", "N5 | 0.79 -1.39 2.20 | 0.03 0.00 0.04 | 0.09 0.02 | -2.39 -2.45", "N6 | -0.92 -2.39 -0.44 | 0.07 0.05 0.03 | 0.57 0.02 | -1.93 -2.45", "Al1 | -2.33 -1.32 0.25 | 0.05 -0.06 -0.04 | 0.02 0.00 | 2.48 2.48", "Al2 | -0.75 -2.30 -2.36 | -0.01 0.00 0.10 | 0.02 0.00 | 2.48 2.48", "Al3 | -0.75 -4.16 0.25 | -0.01 0.08 -0.03 | 0.02 0.00 | 2.48 2.48", "N7 | -2.30 -1.39 2.13 | 0.00 -0.01 -0.01 | 0.00 0.00 | -2.48 -2.48", "N8 | -3.83 -2.28 -0.37 | -0.03 0.00 0.01 | 0.07 0.00 | -2.43 -2.48"]}, "curves_in_HSE06": {"columns": "x | Q in u½Å | the cell's energy in eV above its own minimum, of Be_Al–Mg_Al(+1) | of Be_Al–Mg_Al(0). Brackets mark a point that the curve leaves out, as one charge's electrons are changing their state there or before it, and a dash one that wasn't obtained.", "points": ["-2.59 | -2.82 | 2.568 | –", "-1.89 | -2.06 | 1.393 | –", "-1.24 | -1.35 | 0.603 | –", "-0.63 | -0.69 | 0.154 | (0.906)", "0.00 | 0.00 | 0.000 | 0.478", "0.25 | 0.27 | 0.022 | 0.284", "0.50 | 0.55 | 0.085 | 0.131", "0.75 | 0.82 | 0.176 | 0.033", "1.00 | 1.09 | (0.266) | 0.000", "1.51 | 1.65 | (0.461) | 0.150", "2.02 | 2.20 | – | 0.613", "2.52 | 2.75 | – | 1.414", "3.03 | 3.31 | – | 2.616"]}, "host_crystal": {"primitive_cell_Å": ["3.1071 0.0000 0.0000", "-1.5536 2.6908 0.0000", "0.0000 0.0000 4.9789"], "supercell_matrix": [[-4, 0, 0], [1, -2, 2], [2, 5, 0]], "nearest_image_Å": 12.4, "means_over_directions_in_r²SCAN": {"optical_permittivity": 4.24, "static_permittivity": 8.23, "mean_longitudinal_optical_phonon_meV": 113}, "masses_of_one_band_and_valley_in_HSE06": {"electron": {"density_of_states": 0.3, "harmonic_mean": 0.3}, "hole": {"density_of_states": 1.6, "harmonic_mean": 0.64}}}, "notes_on_the_results": {"notes_with_values_in_HSE06_unless_they_name_another_method": ["The search for starts, in HSE06 or r²SCAN, met a state well under its own lowest Be_Al–Mg_Al(+1), at this charge or another, in which the host had rearranged further or another defect had formed. That state wasn't taken as a start.", "In the search for starts Be_Al–Mg_Al(+1) had another spin within 0.1 eV, so its spin is undecided.", "In r²SCAN the search's lowest Be_Al–Mg_Al(+1) had a net spin of 1 μB, but that method's values here are at HSE06's spin.", "In r²SCAN the level lies outside the gap, so one of the two charges would give up its carrier to a band."]}, "run_times": ["HSE06 relaxation and search for lower electronic states in our DFT code, 3 runs (160 atoms): 24 to 33 s each on one H100.", "HSE06 in our DFT code: both charges' relaxations, the points of both curves, and the searches for lower electronic states (160 atoms): 202 s on one H100.", "HSE06 relaxation of the perfect supercell, and band edges in the primitive cell, in our DFT code (160 atoms): 16 s on one H200.", "HSE06 electron–phonon couplings with the band edges in our DFT code (160 atoms): 111 s on one H100.", "DD-r²SCAN in our DFT code: both charges' relaxations, the points of both curves, and the searches for lower electronic states (160 atoms): 195 s on one H100.", "DD-r²SCAN relaxation of the perfect supercell, and band edges in the primitive cell, in our DFT code (160 atoms): 17 s on one H200.", "HISS in our DFT code: both charges' relaxations, the points of both curves, and the searches for lower electronic states (160 atoms): 197 s on one H100.", "HISS relaxation of the perfect supercell, and band edges in the primitive cell, in our DFT code (160 atoms): 34 s on one H200.", "r²SCAN in our DFT code: both charges' relaxations, the points of both curves, and the searches for lower electronic states (160 atoms): 554 s on 32 vCPUs (Intel Xeon 6975P-C).", "r²SCAN relaxation of the perfect supercell, and band edges in the primitive cell, in our DFT code (160 atoms): 12 s on one H200."]}